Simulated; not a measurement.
{"formula": "SnO", "space_group": "Cmce", "property": "electronic permittivity and Born charges", "method": {"name": "HSE06 perturbation theory, with the ions held, on the structure from r²SCAN+rVV10", "program": "dft", "known_error": "In our tests of HSE06 on 19 crystals without moments, the electronic permittivity was typically 2% from the measured one, and at worst 35% too low."}, "notes": ["The indices and the reflectance, at normal incidence, hold well below the gap and above the vibrations, and the polarisability is by Clausius and Mossotti's relation. A single permittivity is a mean over directions, and the single index and the reflectance follow from the mean electronic permittivity. The principal indices are listed lowest first, and the birefringence is their spread.", "Tensors have x along a and y in the plane of a and b, and a Born tensor is that of the atom at its site's listed position, with a row for each direction of the field.", "The values leave out spin–orbit coupling.", "The remaining notes are on the crystal's structure and ground state.", "The gap in r²SCAN+rVV10 is typically 20 to 30% too narrow, by our tests."], "caution": "Some of these results are doubtful; see the notes after them.", "values": {"electronic_permittivity": 6.9, "refractive_index": 2.63, "principal_refractive_indices": [2.478, 2.632, 2.762], "birefringence": 0.284, "reflectance_below_the_gap": 0.201, "electronic_polarisability_Å3_per_formula_unit": 5.59, "electronic_permittivity_tensor": [[7.63, 0, 0], [0, 6.93, 0], [0, 0, 6.14]], "born_charges_e": [{"site": "Sn", "mean": 3.09, "tensor": [[3.6, 0, 0], [0, 2.75, 0.19], [0, 0.19, 2.93]]}, {"site": "O", "mean": -3.09, "tensor": [[-3.6, 0, 0], [0, -2.75, -0.23], [0, -0.22, -2.93]]}]}, "measured": ["Measured on SnO (P4/nmm): refractive index 2.78 (at 589 nm)."], "structure": {"cell": {"a": 4.508, "b": 5.163, "c": 12.143}, "sites": [["Sn", "8f", 0, 0.1799, 0.1142], ["O", "8f", 0, 0.2209, 0.9392]], "relaxed_in": "r²SCAN+rVV10", "starting_structure": "a calculated one from the Materials Project"}, "ground_state": {"method": "r²SCAN+rVV10", "program": "dft", "energy_above_hull_meV_per_atom": 191, "magnetic_order": "none"}, "notes_on_the_results": {"notes": ["Light that passes straight through the layers has indices of 2.632 and 2.762, which differ by 0.130.", "The structure's stability wasn't tested in HSE06. In r²SCAN+rVV10 a vibration at Γ is imaginary, at 52i cm⁻¹.", "The remaining notes are on the crystal's structure and ground state.", "The crystal's relaxation began in space group Cmc2_1 with 8 atoms in the primitive cell, and ended within 0.03 Å of the higher symmetry of space group Cmce.", "Another structure of this formula, a measured one (COD 1100021) in space group P4/nmm, lies 152 meV per atom below the crystal."]}, "run_times": {"this_property": ["HSE06 single point (8 atoms, 32 k-points): 13 s on 16 vCPUs (AMD EPYC).", "HSE06 DFPT permittivity and Born charges with their ground state (8 atoms, 32 k-points, 400-point k-mesh for the field's response in a reduced basis, 16-point k-mesh for the exact exchange in that response): 17 min on 32 vCPUs (AMD EPYC).", "Together these used 9.0 vCPU-hours."]}}